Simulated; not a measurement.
{"property": "XPS core-level shifts at a defect", "host": "zinc-blende GaAs", "formula": "GaAs", "space_group": "F-43m", "defect": "F on a site of As", "symbol": "F_As(0)", "charge": 0, "series": ["Core-level shifts of the host's atoms around a guest on a site of As in zinc-blende GaAs"], "method": "Every value is calculated by DFT, and not measured, in the plane-wave PAW program VASP 6.6.1. The cell has 216 sites, on a lattice from r²SCAN in our DFT code, with one mean-value k-point, a cutoff of 410 eV, a finer grid for the density than usual and the PAW files As_GW, F and Ga_GW. The Ga that gets a hole has Ga_d_GW instead, whose d shell is in the valence, both with the hole and without, but not in the relaxation or the table of atoms. The start is the lowest state of this charge in an earlier search of many sites, shapes and spins, in r²SCAN and HSE06. Its relaxation is in the meta-GGA r²SCAN, as a closed shell. That state's bonds, charges and core levels are used to choose at most three atoms, within 5.5 Å of the defect. On that structure, r²SCAN, the screened hybrid HSE06 and the GGA PBEsol give each one's binding energy as the difference of two total energies (ΔSCF), without and with a whole core hole. Its electron leaves the cell, the valence electrons relax, and the atoms and the other core electrons are held. The hole has no spin, and there is no spin–orbit coupling. Such an energy holds a constant of the PAW file, so only its shift is given, from a reference in the same supercell. Our own code aligns each cell with the perfect one by its far atoms' core levels, and takes out the potential of a charged defect's images, as Kumagai and Oba's point charges (Phys. Rev. B 89, 195205) in the crystal's calculated static permittivity. Bader charges are from critic2, with the smooth valence density summed in the whole density's basins, so they can differ from all-electron ones. The warm-ups start from neutral atoms' density, which in a charged cell draws a harmless warning from VASP's mixer (BRMIX).", "definitions": "A positive shift is to a higher binding energy. It's that between two peaks of one sample, with one Fermi level, in the limit of few defects. A defect that moves the Fermi level also moves all the peaks together, which isn't counted. A charged defect's own potential is counted, with no screening by free carriers or by a nearby defect of the other sign. The initial-state part is from the Kohn–Sham core level in the ground state, and the screening part is the rest, which is negative where the electrons screen the hole better than at the reference. The final state is the one that an SCF with a closed shell reached, and there are no satellites, widths or intensities. Few atoms lie beside a dilute defect, so a shift doesn't show that its peak could be seen. A small v is a vacancy.", "lab_check": "This method missed its lab check, whose mark was a mean miss of 25%. On 36 shifts of a host's atom with one or two known bonds changed, r²SCAN's mean miss was 0.63 eV, or 56% of the measured shifts' mean size (59% in HSE06 and 52% in PBEsol). Of the 34 that were measured at 0.3 eV or more, it gave 33 the right sign and 1 almost no shift, but it gave the smaller shift of Si–H in silicon the wrong sign. All are lines of O, C, Si, Ge or As, so no metal's line was checked, and none was measured at a lone defect in a bulk crystal. They are of the same bond at a surface, at an interface or in a film, where its strain, screening and charge differ. Our shift was too large in 13 of the 14 where our defect was charged (mostly O–H), and too small in 15 of the 22 where it was neutral. On 6 shifts between two forms of a guest, mostly in heavily doped or implanted samples, r²SCAN's mean miss was 2.55 eV (89%), with every sign right. Most of that miss is from two shifts in SiO₂ between forms of opposite charge, which it made about 2.5 times too large.", "known_error": "In our tests in r²SCAN, a cell about twice as large moved 35 shifts at 16 charged defects by a mean 0.02 eV (1.5% of their mean size) and at most 0.08, and 12 shifts at 6 neutral ones by a mean 0.04 eV (6%) and at most 0.15, at a deep defect in silicon. A cutoff of 600 eV with harder PAW files for the light elements moved 20 shifts by a mean 0.01 eV (0.7%). Like atoms' core levels in the perfect cells differ by up to 0.04 eV, and mostly by under 0.01, so a shift of under 0.1 eV means little. Searching 47 defects again, with three times the random moves, found a state that was over 0.1 eV lower at 5 of their 154 stable charges (3%), all in oxides.", "notes": ["F's own line isn't given, as this defect is the reference for F's other forms in this crystal.", "With one k-point, atoms that should be alike beside a deep defect in silicon can differ in their places and shifts, and the most shifted of them is the one given. This host's narrow gap probably gives it the same error.", "This PAW file for As freezes the shallow 3d shell that holds the hole, which can put its shifts off, above all beside O or F. "], "lines": [{"line": "Ga 2p", "atom": "Ga2", "which": "the Ga whose bonds the defect changes most, or one of several such, which is on or near a site of its own, 2.0 Å from the nearest part of the defect", "neighbours_in_r²SCAN": "1 F at 2.02 Å and 3 As at 2.41 to 2.49 Å", "Bader_charge_in_r²SCAN_e": 0.87, "against": "the line of Ga in the perfect crystal", "shift_eV": {"r²SCAN": 0.54, "HSE06": 0.56, "PBEsol": 0.45}, "agreement_between_methods": "The three methods agree on the sign. They span 0.11 eV, or 21% of their mean size.", "parts_in_r²SCAN_eV": {"initial_state": 0.33, "screening": 0.21}, "alignment_and_images_included_in_r²SCAN_eV": -0.03, "reference_sites_in_r²SCAN": [{"neighbours": "4 As at 2.45 Å", "Bader_charge_e": 0.67}]}, {"line": "As 3d", "atom": "As14", "which": "of the As at and around the defect, the one with the largest initial-state shift, which is on or near a site of its own, 3.9 Å from the nearest part of the defect", "neighbours_in_r²SCAN": "4 Ga at 2.47 to 2.50 Å", "Bader_charge_in_r²SCAN_e": -0.67, "against": "the line of As in the perfect crystal", "shift_eV": {"r²SCAN": 0.1, "HSE06": 0.11, "PBEsol": 0.08}, "agreement_between_methods": "The three methods don't settle the sign, as at least one is within 0.1 eV of zero. They span 0.03 eV.", "parts_in_r²SCAN_eV": {"initial_state": 0.14, "screening": -0.04}, "alignment_and_images_included_in_r²SCAN_eV": -0.03, "reference_sites_in_r²SCAN": [{"neighbours": "4 Ga at 2.45 Å", "Bader_charge_e": -0.67}]}, {"line": "Ga 2p", "atom": "Ga18", "which": "of the Ga at and around the defect, the one with the largest negative initial-state shift, which is on or near a site of its own, 4.8 Å from the nearest part of the defect", "neighbours_in_r²SCAN": "4 As at 2.43 to 2.47 Å", "Bader_charge_in_r²SCAN_e": 0.66, "against": "the line of Ga in the perfect crystal", "shift_eV": {"r²SCAN": -0.14, "HSE06": -0.15, "PBEsol": -0.13}, "agreement_between_methods": "The three methods agree on the sign. They span 0.02 eV, or 14% of their mean size.", "parts_in_r²SCAN_eV": {"initial_state": -0.13, "screening": -0.01}, "alignment_and_images_included_in_r²SCAN_eV": -0.03, "reference_sites_in_r²SCAN": [{"neighbours": "4 As at 2.45 Å", "Bader_charge_e": 0.67}]}], "structure_in_r²SCAN": {"shape": "One F lies between the sites, with 2 Ga at 2.02 to 2.04 Å. A 4-fold site of As is empty, 1.18 Å from the F. Of the host's other atoms, these have drawn together: Ga–Ga from 4.01 to 2.81 Å.", "largest_force_eV_per_Å": 0.04, "triplet_above_the_closed_shell_at_this_structure_and_k_point_eV": 1.52, "primitive_cell_Å": ["2.8340 -2.8341 0.0000", "-2.8340 0.0000 -2.8340", "2.8340 2.8341 0.0000"], "supercell_matrix": [[3, 6, 3], [3, 0, 3], [3, 0, -3]], "nearest_image_Å": 17}, "run_times": ["r²SCAN relaxation in VASP, with core levels and a triplet's single point (216 atoms): 977 s on 16 vCPUs (Intel Xeon).", "r²SCAN relaxation of the perfect cell in VASP, with core levels (216 atoms): 655 s on 16 vCPUs (AMD EPYC).", "r²SCAN single point in VASP, and its Bader charges in critic2, 2 runs (216 atoms): 976 to 1,129 s each on 16 vCPUs (AMD EPYC).", "r²SCAN single points without a core hole and with each, in VASP, from a semilocal warm-up, 5 runs (216 atoms): 730 to 1,392 s each on 16 vCPUs (AMD EPYC, Intel Xeon).", "HSE06 single point without a core hole, in VASP, from a semilocal warm-up, 5 runs (216 atoms): 1,531 to 2,965 s each on 16 vCPUs (AMD EPYC, Intel Xeon).", "HSE06 single point with a core hole, in VASP, from a semilocal warm-up, 5 runs (216 atoms): 1,533 to 2,769 s each on 16 vCPUs (AMD EPYC, Intel Xeon).", "PBEsol single points without a core hole and with each, in VASP, from a semilocal warm-up, 5 runs (216 atoms): 433 to 630 s each on 16 vCPUs (AMD EPYC, Intel Xeon).", "PBEsol single point without a core hole, in VASP, from a semilocal warm-up (216 atoms): 140 s on 16 vCPUs (Intel Xeon)."]}